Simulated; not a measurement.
{"material": "amorphous Mn₇₁B₂₉", "nominal_atomic_percent": {"B": 29.0, "Mn": 71.0}, "how_its_cells_were_made": "The learned potential PET-OMat-S 1.0 cooled 4 melts of about 100 atoms (starting temperature 2200 to 2300 K) at 62 to 65 K/ps, with its pressure corrected to DFT's, to 45% of their starting temperature, and then to 300 K in a few ps. VASP, in r²SCAN at one k-point, with collinear spin from a ferromagnetic start, then relaxed each glass's atoms and volume at 0 K. So fast a quench leaves more disorder than a real glass has, and the composition may really crystallise or unmix.", "cell": "Number 1 of 2. One cell's values scatter about the glass's.", "atoms_in_the_cell": {"B": 29, "Mn": 71}, "structure": {"method": "A learned potential's quench, relaxed in r²SCAN by VASP.", "cubic_cell_side_angstrom": 10.439, "positions_angstrom": {"B": [[4.08, 7.6, 2.51], [7.92, 7.46, 7.41], [7.64, 9.83, 2.65], [5.32, 9.41, 4.57], [4.94, 1.29, 10.14], [7.43, 1.8, 4.73], [3.83, 10.4, 4.89], [1.22, 4.95, 8.2], [1.96, 0.35, 8.93], [7.11, 4.89, 10.1], [10.03, 8.06, 9.2], [9.33, 8.51, 7.7], [5.19, 9.99, 9.58], [9.37, 3.47, 6.76], [3.56, 6.74, 9.76], [4.11, 3.57, 0.31], [2.92, 8.64, 6.68], [6.87, 6.81, 3.58], [0.18, 8.18, 3.95], [6.54, 1.0, 6.13], [9.95, 4.56, 7.99], [9.15, 1.3, 4.59], [8.16, 6.48, 4.69], [6.64, 4.73, 1.43], [2.33, 0.93, 1.93], [10.44, 3.09, 1.49], [7.38, 8.72, 1.33], [2.54, 3.41, 5.28], [4.96, 4.04, 1.74]], "Mn": [[4.01, 0.9, 8.31], [6.62, 7.77, 5.58], [8.76, 1.82, 10.39], [9.5, 10.28, 8.89], [7.62, 9.61, 7.12], [8.64, 4.11, 0.91], [0.95, 3.82, 3.7], [5.55, 0.96, 3.9], [7.52, 10.07, 4.72], [9.1, 10.04, 1.09], [6.32, 0.16, 1.01], [4.21, 4.6, 6.43], [5.03, 8.14, 0.52], [3.1, 5.62, 1.43], [0.36, 1.48, 2.84], [2.82, 2.2, 9.86], [2.46, 2.97, 7.49], [4.4, 2.02, 6.02], [1.1, 9.59, 2.03], [1.97, 7.45, 3.12], [6.01, 8.48, 2.95], [2.91, 6.58, 7.49], [1.1, 8.89, 7.79], [2.64, 5.55, 4.58], [8.15, 5.28, 2.98], [8.9, 3.48, 4.69], [8.4, 5.49, 6.53], [5.07, 3.3, 8.56], [10.26, 6.09, 4.31], [4.12, 3.71, 3.76], [7.25, 6.68, 1.02], [4.35, 1.87, 1.76], [0.78, 4.52, 6.17], [3.74, 9.7, 2.74], [6.37, 2.87, 0.4], [9.21, 8.01, 5.64], [6.73, 3.21, 6.34], [3.29, 10.41, 0.29], [0.8, 1.19, 0.28], [8.55, 7.92, 3.14], [7.43, 8.62, 9.54], [1.07, 9.28, 10.11], [8.07, 3.61, 8.62], [9.76, 7.61, 0.82], [0.7, 2.03, 5.52], [6.5, 3.35, 3.22], [1.68, 9.74, 4.49], [6.24, 6.12, 8.06], [2.94, 4.71, 9.37], [9.66, 9.98, 3.64], [8.81, 6.1, 9.28], [5.16, 5.42, 10.41], [2.4, 0.31, 6.71], [5.06, 9.82, 6.64], [10.07, 10.23, 6.16], [0.05, 6.65, 7.38], [0.4, 5.42, 1.74], [2.12, 3.14, 1.54], [2.8, 1.58, 3.92], [2.58, 7.99, 0.93], [3.43, 8.8, 8.85], [1.41, 7.55, 5.63], [8.57, 1.52, 6.61], [8.16, 1.56, 2.61], [0.17, 2.05, 8.09], [1.31, 6.69, 9.67], [5.3, 5.92, 2.66], [6.18, 5.32, 4.99], [0.44, 3.94, 9.96], [3.94, 7.85, 4.91], [6.59, 1.09, 8.52]]}}, "density": {"method": "The volume that VASP's r²SCAN gave after the learned potential's quench.", "known_error": "Against 31 measured amorphous metals it was 3% high on average, and its root-mean-square error in a change was 9%.", "g_per_cm3": 6.15}}